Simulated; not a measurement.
{"formula": "CPONCl2", "space_group": "P2_1/c", "property": "spin–orbit splittings at the band edges", "method": {"name": "r²SCAN with spin–orbit coupling", "program": "dft", "known_error": "In our tests on 11 semiconductors with no atom heavier than tellurium, r²SCAN's split-off energies were typically 5% under the measured ones (in Carrier and Wei, arXiv:cond-mat/0403409), while its gaps are usually too narrow, and its spin splittings have had only one test against measurement (Sakano et al., arXiv:1205.3005)."}, "notes": ["The bands, and so the gap, were made self-consistent with spin–orbit coupling, with no atom moved.", "The crystal has an inversion, which with time reversal keeps every level twofold, so no band's spins are split.", "Coordinates of k are in the reciprocal axes of the conventional cell.", "The remaining notes are on the crystal's structure and ground state.", "In a crystal of molecules, the gap in r²SCAN+rVV10 was typically 35 to 45% narrower than by G₀W₀ in our tests."], "structure": {"cell": {"a": 10.678, "b": 6.124, "c": 7.569, "beta": 103.55}, "sites": [["C", "4e", 0.0854, 0.1333, 0.377], ["P", "4e", 0.2871, 0.0892, 0.9406], ["O", "4e", 0.004, 0.5362, 0.2023], ["N", "4e", 0.1767, 0.2259, 0.4715], ["Cl", "4e", 0.2496, 0.6529, 0.6144], ["Cl", "4e", 0.4471, 0.234, 0.106]], "relaxed_in": "r²SCAN+rVV10", "starting_structure": "a calculated one from the Materials Cloud three-dimensional crystals database, as copied in the data set Massive Atomic Diversity"}, "values": {"r²SCAN_gap_without_the_coupling_eV": 4.02, "r²SCAN_gap_with_the_coupling_eV": 4.02, "valence_top_at": "Γ", "conduction_bottom_at": "near k = (0.25, 0, 0.08)", "valence_spin_splitting_meV": 0, "valence_spin_splitting_coefficient_α_eV_Å": 0, "conduction_spin_splitting_meV": 0, "conduction_spin_splitting_coefficient_α_eV_Å": 0}, "ground_state": {"method": "r²SCAN+rVV10", "program": "dft", "energy_above_hull_meV_per_atom": 266, "magnetic_order": "none"}, "notes_on_the_results": {"notes": ["Without the coupling, neither edge is a threefold level that lies clear of the other bands, so no split-off energy is given."]}, "run_times": {"this_property": ["r²SCAN single point, 2 runs (24 atoms): 12 s (24 k-points) and 15 s (80 k-points) on 4 vCPUs.", "r²SCAN single point with band energies, 2 runs (24 atoms, 24 k-points): 8 s (bands at 29 k-points) and 11 s (bands at 63 k-points) on 16 vCPUs.", "r²SCAN single point with band energies, 2 runs (24 atoms, 24 k-points): 17 s (bands at 10 k-points) and 34 s (bands at 37 k-points) on 4 vCPUs (Intel Xeon).", "r²SCAN+SOC single point with band energies (24 atoms, 24 k-points, with a search for the band edges over many further k-points): 24 s on 16 vCPUs (Intel Xeon).", "Together these used 17 vCPU-minutes."]}}